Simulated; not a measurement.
{"formula": "Sn2W3Cl14", "space_group": "P1", "property": "Mössbauer parameters", "of": {"nucleus": "119Sn"}, "method": {"name": "r²SCAN+rVV10", "program": "dft", "known_error": "In our tests its isomer shifts missed 27 measured ones by 0.12 mm/s on average, and its splittings were typically a quarter off, and too large for tin(II)."}, "notes": ["The parameters are for atoms at rest. Velocities are for the γ ray of 23.87 keV. They are calculated without the U, on the structure and in the magnetic order that r²SCAN+U+rVV10 gave. The splitting has the sign of eQVzz, for the excited level's tabulated quadrupole moment Q of −132 mb (Stone, IAEA, INDC(NDS)-0833, 2021). A site's number counts its element's sites in the structure's order.", "The hyperfine field rests on the calculated magnetic order, leaves out its orbital and dipolar parts, and isn't given as a value. At Sb in Pd₂MnSb it was 15% too large (Phys. Rev. C 13, OSTI 7362589).", "The isomer shift is against CaSnO₃ or SnO₂, from the density at the nucleus by a straight line that is fitted to the measured shifts of 27 sites. How well it ranks similar crystals hasn't been tested.", "Spin–orbit coupling is left out, which can move the gradients at and beside Sn and W. In our tests it moved some heavy elements' by next to nothing, and Bi's in Bi₂Se₃ by over half.", "The gradients are those of the magnetic state, whose order, uneven filling of the orbitals or slight distortion can give a site a gradient or an asymmetry that the structure's symmetry forbids.", "Where the asymmetry is near 1, the signs and Vzz's axis say little.", "The remaining notes are on the crystal's structure and ground state.", "The magnetic orders were compared without spin–orbit coupling, which is strong on W, and can change which is lowest.", "r²SCAN+U+rVV10 can choose the wrong magnetic order, or give one to a crystal that really has none.", "With a U, an order of the d orbitals can distort a crystal far more than it really does."], "caution": "The crystal's structure or ground state is in some doubt; see the notes after the results.", "values": {"sites": {"Sn1": {"isomer_shift_mm_per_s": 3.79, "quadrupole_splitting_mm_per_s": 2.05, "Vzz_1e21_V_per_m2": -24.6, "asymmetry": 0.11, "Vzz_axis": "along c (towards a neighbouring Cl)", "contact_hyperfine_field_T": null}, "Sn2": {"isomer_shift_mm_per_s": 3.81, "quadrupole_splitting_mm_per_s": 2.3, "Vzz_1e21_V_per_m2": -27.4, "asymmetry": 0.27, "Vzz_axis": "along c (towards a neighbouring Cl)", "contact_hyperfine_field_T": null}, "Sn3": {"isomer_shift_mm_per_s": 3.42, "quadrupole_splitting_mm_per_s": -0.36, "Vzz_1e21_V_per_m2": 4.32, "asymmetry": 0.05, "Vzz_axis": "at 51° to its shortest bond (to Cl)", "contact_hyperfine_field_T": null}, "Sn4": {"isomer_shift_mm_per_s": 4.1, "quadrupole_splitting_mm_per_s": -0.4, "Vzz_1e21_V_per_m2": 4.24, "asymmetry": 0.91, "Vzz_axis": "at 67° to its shortest bond (to Cl)", "contact_hyperfine_field_T": null}}, "mean_isomer_shift_mm_per_s": 3.78}, "structure": {"cell": {"a": 9.868, "b": 10.179, "c": 11.577, "alpha": 89.35, "beta": 89.85, "gamma": 61.28}, "sites": [["Sn", "1a", 0, 0, 0], ["Sn", "1a", 0.0328, 0.9988, 0.4957], ["Sn", "1a", 0.3551, 0.3197, 0.9207], ["Sn", "1a", 0.6966, 0.6646, 0.4469], ["W", "1a", 0.1235, 0.3905, 0.4069], ["W", "1a", 0.435, 0.4786, 0.4059], ["W", "1a", 0.508, 0.895, 0.9074], ["W", "1a", 0.5161, 0.0832, 0.4047], ["W", "1a", 0.6224, 0.4906, 0.9073], ["W", "1a", 0.9259, 0.5953, 0.9082], ["Cl", "1a", 0.0452, 0.9694, 0.7037], ["Cl", "1a", 0.0479, 0.2549, 0.5433], ["Cl", "1a", 0.0927, 0.3736, 0.0235], ["Cl", "1a", 0.1488, 0.537, 0.7893], ["Cl", "1a", 0.2125, 0.5391, 0.2842], ["Cl", "1a", 0.2764, 0.165, 0.2879], ["Cl", "1a", 0.2986, 0.6687, 0.5345], ["Cl", "1a", 0.3034, 0.935, 0.0416], ["Cl", "1a", 0.3446, 0.1116, 0.7902], ["Cl", "1a", 0.3645, 0.3122, 0.53], ["Cl", "1a", 0.3996, 0.5304, 0.0222], ["Cl", "1a", 0.4322, 0.9397, 0.5239], ["Cl", "1a", 0.4582, 0.7195, 0.7895], ["Cl", "1a", 0.493, 0.6372, 0.2877], ["Cl", "1a", 0.5646, 0.0613, 0.0232], ["Cl", "1a", 0.5732, 0.2577, 0.2846], ["Cl", "1a", 0.5742, 0.3225, 0.7896], ["Cl", "1a", 0.6627, 0.3908, 0.5117], ["Cl", "1a", 0.6722, 0.8661, 0.2872], ["Cl", "1a", 0.6837, 0.6632, 0.0278], ["Cl", "1a", 0.7385, 0.0186, 0.5302], ["Cl", "1a", 0.7492, 0.8226, 0.7947], ["Cl", "1a", 0.7769, 0.2973, 0.0449], ["Cl", "1a", 0.8485, 0.4434, 0.7862], ["Cl", "1a", 0.8954, 0.4662, 0.2899], ["Cl", "1a", 0.9819, 0.7396, 0.045], ["Cl", "1a", 0.9836, 0.6183, 0.5187], ["Cl", "1a", 0.9964, 0.9988, 0.2106]], "relaxed_in": "r²SCAN+U+rVV10 (U = 3 eV on W)", "starting_structure": "a calculated one from the Materials Project"}, "ground_state": {"method": "r²SCAN+U+rVV10", "program": "dft", "energy_above_hull_meV_per_atom": 70, "magnetic_order": "antiferromagnetic"}, "notes_on_the_results": {"notes": ["At Sn1 the calculation gives a contact hyperfine field of size 2.8 T.", "At Sn2 the calculation gives a contact hyperfine field of size 5.6 T.", "At Sn3 the calculation gives a contact hyperfine field of size 293.9 T.", "At Sn4 the calculation gives a contact hyperfine field of size 2.7 T.", "By Löwdin's projections, Sn1's valence shell holds 1.90 s and 1.36 p electrons, of which the p orbital along the axis of Vzz holds 0.56 electrons, and the two across it 0.40 each on average; Sn2's valence shell holds 1.90 s and 1.33 p electrons, of which the p orbital along the axis of Vzz holds 0.56 electrons, and the two across it 0.38 each on average; Sn3's valence shell holds 1.73 s and 1.47 p electrons, of which the p orbital along the axis of Vzz holds 0.46 electrons, and the two across it 0.51 each on average. These counts move charge from anions to cations, so they compare only between sites with like neighbours, and to about 0.03 electron. In our tests an imbalance of under 0.2 electron followed the gradient poorly. In a few test crystals an s electron was worth about +3.6 mm/s of shift, and a p electron −0.4.", "The remaining notes are on the crystal's structure and ground state.", "The crystal's relaxation began in space group P6_3 with 38 atoms in the primitive cell, and didn't keep that symmetry.", "The electrons with a U may settle in several states, and this is the lowest that a search found in this cell.", "A U works against bonds between atoms of Mo or W, and favours moments in their place. In this crystal, atoms of Mo or W have moments, and their polyhedra share edges or faces. Not all such neighbours really bond. But if these do, their moments, their couplings and the gap may be false, and a form with shorter bonds may be more stable.", "The gap in r²SCAN+U+rVV10 may be too narrow, but a U on Mo or W can also open a gap in a crystal that is really a metal."]}, "run_times": {"this_property": ["r²SCAN+rVV10 single point, 3 runs (76 atoms, spin-polarised): from 4.5 min (6 k-points) to 29 min (24 k-points) on 16 vCPUs (Intel Xeon), summing to 52 min.", "r²SCAN+rVV10 single point with electric field gradients (76 atoms, 24 k-points, spin-polarised): 34 min on 16 vCPUs (Intel Xeon).", "Together these used 23 vCPU-hours."]}}